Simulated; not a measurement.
{"formula": "CaIrSn3", "space_group": "I4mm", "property": "Mössbauer parameters", "of": {"nucleus": "119Sn"}, "method": {"name": "r²SCAN", "program": "dft", "known_error": "In our tests its isomer shifts missed 27 measured ones by 0.12 mm/s on average, and its splittings were typically a quarter off, and too large for tin(II)."}, "notes": ["The parameters are for atoms at rest. Velocities are for the γ ray of 23.87 keV. The splitting has the sign of eQVzz, for the excited level's tabulated quadrupole moment Q of −132 mb (Stone, IAEA, INDC(NDS)-0833, 2021). A site's number counts its element's sites in the structure's order.", "The isomer shift is against CaSnO₃ or SnO₂, from the density at the nucleus by a straight line that is fitted to the measured shifts of 27 sites. How well it ranks similar crystals hasn't been tested.", "Spin–orbit coupling is left out, which can move the gradients at and beside Ir and Sn. In our tests it moved some heavy elements' by next to nothing, and Bi's in Bi₂Se₃ by over half."], "structure": {"cell": {"a": 4.769, "c": 11.053}, "sites": [["Ca", "2a", 0, 0, 0], ["Ir", "2a", 0, 0, 0.3478], ["Sn", "2a", 0, 0, 0.5759], ["Sn", "4b", 0, 0.5, 0.2497]], "relaxed_in": "r²SCAN", "starting_structure": "a calculated one from the Alexandria database"}, "values": {"sites": {"Sn1": {"isomer_shift_mm_per_s": 2.08, "quadrupole_splitting_mm_per_s": 1.51, "Vzz_1e21_V_per_m2": -18.2, "asymmetry": 0, "Vzz_axis": "along c (towards a neighbouring Ir)"}, "Sn2": {"isomer_shift_mm_per_s": 2.04, "quadrupole_splitting_mm_per_s": -2.17, "Vzz_1e21_V_per_m2": 25.5, "asymmetry": 0.4, "Vzz_axis": "at right angles to c"}}, "mean_isomer_shift_mm_per_s": 2.05}, "ground_state": {"method": "r²SCAN", "program": "dft", "energy_above_hull_meV_per_atom": 94, "magnetic_order": "none"}, "notes_on_the_results": {"notes": ["By Löwdin's projections, Sn1's valence shell holds 1.46 s and 2.80 p electrons, of which the p orbital along the axis of Vzz holds 0.98 electrons, and the two across it 0.91 each on average; Sn2's valence shell holds 1.47 s and 2.67 p electrons, of which the p orbital along the axis of Vzz holds 0.71 electrons, and the two across it 0.98 each on average. These counts move charge from anions to cations, so they compare only between sites with like neighbours, and to about 0.03 electron. In our tests such counts followed large changes of a gradient, but not always those of about 10%. In a few test crystals an s electron was worth about +3.6 mm/s of shift, and a p electron −0.4."]}, "run_times": {"this_property": ["r²SCAN single point with electric field gradients, 2 runs (5 atoms): 17 s (1,600 k-points) and 29 s (3,200 k-points) on 4 vCPUs (AMD EPYC).", "r²SCAN single point (5 atoms, 864 k-points): 37 s on 4 vCPUs (Intel Xeon).", "Together these used 5.5 vCPU-minutes."]}}